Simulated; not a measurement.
{"formula": "AlF3", "space_group": "R-3c", "property": "electric field gradients and quadrupole couplings", "method": {"name": "r²SCAN", "program": "dft", "known_error": "In our tests on 74 crystals, 83 quadrupole couplings of various elements lay typically 10% from the measured ones, and within 25% four times in five, though small ones can be far off."}, "notes": ["The gradients are for atoms at rest. Vzz is the tensor's principal value of largest size. A coupling is the size of eQVzz/h, for the isotope's tabulated quadrupole moment Q (Stone, IAEA, INDC(NDS)-0833, 2021).", "The remaining notes are on the crystal's structure and ground state.", "The gap of a halide in r²SCAN is typically 25 to 35% too narrow, by our tests."], "structure": {"cell": {"a": 4.883, "c": 12.483}, "sites": [["Al", "6b", 0, 0, 0], ["F", "18e", 0.4135, 0, 0.25]], "relaxed_in": "r²SCAN", "starting_structure": "a calculated one from the Materials Project"}, "values": {"sites": {"Al": {"Vzz_1e21_V_per_m2": -0.085, "asymmetry": 0.0, "Vzz_axis": "along c", "isotope": "27Al", "quadrupole_coupling_size_MHz": 0.301, "highest_NQR_line_MHz": 0.09}, "F": {"Vzz_1e21_V_per_m2": 11.9, "asymmetry": 0.12}}}, "ground_state": {"method": "r²SCAN", "program": "dft", "energy_above_hull_meV_per_atom": 0, "magnetic_order": "none"}, "notes_on_the_results": {"notes": ["By Löwdin's projections, Al's p orbital along the axis of Vzz holds 0.35 electrons, and the two across it 0.35 each on average. These counts move charge from anions to cations, so they compare only between sites with like neighbours, and to about 0.03 electron. In our tests an imbalance of under 0.2 electron followed the gradient poorly.", "The remaining notes are on the crystal's structure and ground state.", "The crystal's relaxation began in space group C2/c with 8 atoms in the primitive cell, and ended within 0.03 Å of the higher symmetry of space group R-3c."]}, "run_times": {"this_property": ["r²SCAN single point with electric field gradients (8 atoms, 432 k-points): 3 s on 4 vCPUs (AMD EPYC).", "r²SCAN single point (8 atoms, 432 k-points): 5 s on 4 vCPUs (AMD EPYC).", "Together these used 32 vCPU-seconds."]}}